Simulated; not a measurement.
{"fragment": "H2O", "formula": "H2O", "covered_by": "Al(CH3)*, 7 in the cell, or 6.9 a nm²", "face": "RhAl(110)", "about": "Part of a network of reactions for the thermal atomic layer deposition of RhAl on itself. The slab was cut from the crystal at rev-vdW-DF2's lattice (a = 2.990 Å), and is 6.4 Å thick, with its lowest 50% of atoms held and Al and Rh outermost. In rev-vdW-DF2 it had the lowest surface energy of 8 endings of 5 low-index faces that aren't polar, each in its smallest cell, at chemical potentials midway between those of the film's equilibria with its two neighbouring solids. In rev-vdW-DF2's tests of this slab with Cl, CO and an adatom, a finer k-mesh than the energies' moved an energy of adsorption by up to 0.04 eV (2.3%), a wider cell (where the site was the same) by 0.009 eV (0.5%), and more held layers by 0.06 eV (3.7%), where the percentages are of those energies' mean size.", "method": "Plane-wave PAW DFT in our DFT code. rev-vdW-DF2 made the structures and vibrations, from starts that learned potentials proposed, and r²SCAN+rVV10, optB88-vdW and RPBE are single points on those structures. optB88-vdW is close kin to rev-vdW-DF2, so their agreement shows little. RPBE has no dispersion, so it binds large fragments too weakly, to the slab and to each other. A star marks what is adsorbed. Energies are electronic, with no zero-point energy unless they say so. PET-MAD ran with D3 dispersion. The slab is Al32Rh32, with its lowest 32 atoms held, in a cell of 1.01 nm² by 27.5 Å, with a dipole correction. Its k-mesh is 2×2 shifted for structures and 3×3 for energies, which are extrapolated from a Gaussian smearing of 0.2 eV. Each energy had a search for lower electronic states. rev-vdW-DF2's also tested for a magnet, and the other methods have spin only where it found one. In a bond or a structure the slab's atoms are marked (s) and the layer's (l), and z is from the slab's highest atom under the layer alone. Atoms count as bonded within 1.22 times the sum of their covalent radii plus 0.1 Å, and hollows of different stacking aren't told apart. Wavenumbers are with the slab held still, so by the reduced mass the stretch of a bond to one of its atoms is too low, by up to about half where that atom is much the lighter. The layer is held still too, so the stretch of a heavy atom's bond to one of its light atoms can be several times too low. The layer's copies are spectators, and whatever the equation names is added to them. Every structure has that same count, which stay whole on the slab but are arranged anew, and its energy is taken against the layer alone, as its own search arranged it, which needn't be the lowest way. What is added can squeeze the spectators into the rest of a small cell, which can cost more than on a wide face at this coverage. Only a metal atom that is added, bare or in a complex, may bond to spectators, and not if one of its ligands is their like. Any other bond to one counts as another species, and so as another step. Whether such a layer would form, or last at a process's temperature, isn't tested here.", "the_layer_alone_in_rev-vdW-DF2": {"copies_by_their_bonds": {"Al to 2 Al and 2 Rh": 7}, "contacts_of_bonding_length_between_copies": {"Al–Al": 4}}, "known_errors": ["Against 9 binding energies of H, O and small molecules on Ru, Rh and Ir, derived from measurements, the mean absolute error was 0.33 eV (29% of the mean size) in rev-vdW-DF2, 0.49 (43%) in r²SCAN+rVV10, 0.33 (29%) in optB88-vdW and 0.29 (25%) in RPBE. In rev-vdW-DF2, all of them were too strong. RPBE's error is mostly that of NH₃ and two alkanes, which it binds too weakly or not at all. In rev-vdW-DF2, 7 differences between them of over 0.2 eV (0.61 on average) were 25% off, and 100% had the right sign. So rev-vdW-DF2 missed our pass mark (0.2 eV and 25%, with differences under 50% off and 85% right in sign). Trends between faces are barely tested. No measured case had a halogen, a precursor or a large ligand, or was on Mo or a compound.", "That check is of clean faces. Among spectators only two values were checked, water's binding among O on Ru and CO's barrier to burning among O on Rh (with 0.44 of a layer, against the measured 0.5), and the mean absolute error was 0.18 eV (20% of the mean size) in rev-vdW-DF2, 0.33 (37%) in r²SCAN+rVV10, 0.18 (21%) in optB88-vdW and 0.27 (30%) in RPBE. These are too few for a pass.", "A lower arrangement may exist. A fragment that is no step's reactant has seldom had such a start.", "Of 161 random states and tops on covered faces, a search twice as long from another seed found one lower by over 0.1 eV for 29 (18%), by 1.12 eV at most, and only a higher one for 25. It found one for 1 of the 2 that had none.", "In 14 random cases with no spin in the narrower cells, VASP's r²SCAN+rVV10 gave the saddles' heights over their two ends within 0.008 eV of this program's on average (1.0% of their mean size), and 0.04 eV at worst."], "search": "The learned potential PET-MAD relaxed 72 starts, and then 32 changes to the lowest. Some were set aside, as it bonded to a spectator (40 starts). Another learned potential relaxed the lowest again. DFT relaxed 4 of the proposed structures.", "reaction": "H2O(g) → H2O*", "its_energy_eV": {"covered": {"rev-vdW-DF2": -0.15, "r²SCAN+rVV10": -0.18, "optB88-vdW": -0.19, "RPBE": 0.0, "range": "0.19 eV, 146% of their mean size (0.04 eV without RPBE)", "signs": "too near zero to tell"}, "clean": {"rev-vdW-DF2": -0.53, "r²SCAN+rVV10": -0.6, "optB88-vdW": -0.55, "RPBE": -0.17}}, "rise_from_the_clean_face_eV": {"rev-vdW-DF2": 0.38, "r²SCAN+rVV10": 0.42, "optB88-vdW": 0.36, "RPBE": 0.17, "range": "0.25 eV, 75% of their mean size (0.06 eV without RPBE)", "signs": "agree"}, "in_rev-vdW-DF2": {"bonded": "it lies clear of the slab", "bonded_on_the_clean_face": "O to 1 Al", "bonds_to_the_slab_Å": "none, and the nearest contact is 6.38 Å", "own_bonds_Å": {"O1–H2": 0.97, "O1–H3": 0.97}, "bader_charge_e": -0.01, "bader_charges_e": {"O1": -1.1, "H2": 0.55, "H3": 0.55}, "work_function_eV": {"the_layer_alone": 3.89, "with_it": 3.69}, "wavenumbers_cm-1": "38 55 77 118 136 225 1583 3654 3763", "to_the_nearest_spectators_Å": ["H3–H(l) 2.20", "O1–H(l) 2.62", "O1–H(l) 2.64"], "structure_Å": "O1 0.00 0.00 6.24; H2 0.70 -0.42 6.78; H3 -0.65 -0.70 6.10; H(l) -1.05 -0.83 3.93; H(l) -0.97 1.66 4.47; H(l) 1.67 0.09 4.20"}, "notes": ["H2O* is bound differently on the clean face (O to 1 Al), so the two faces' values are of unlike states."], "run_times": ["a search for a fragment's layers with the learned potential PET-MAD (124 atoms): 4,062 s on 16 vCPUs (AMD EPYC).", "anneals by molecular dynamics, and relaxations with a learned potential, and not DFT (99 atoms): 92 s on one shared H100.", "relaxations with a learned potential, and not DFT, 2 runs (99 to 102 atoms): 1 to 2 s each on one shared H100.", "rev-vdW-DF2 relaxation of a slab in our DFT code, 8 runs (99 to 102 atoms): 80 to 467 s each on 16 vCPUs (AMD EPYC, Intel Xeon).", "rev-vdW-DF2 single point on a slab in our DFT code, with a search for lower electronic states, 4 runs (99 to 102 atoms): 51 to 272 s each on 16 vCPUs (AMD EPYC, Intel Xeon).", "a search for a fragment's poses with the learned potential PET-MAD (67 atoms): 60 s on 16 vCPUs (AMD EPYC).", "a search for a fragment's poses among spectators with the learned potential PET-MAD (102 atoms): 516 s on 16 vCPUs (AMD EPYC).", "r²SCAN+rVV10 single point on a slab in our DFT code, with a search for lower electronic states, 2 runs (99 to 102 atoms): 166 to 291 s each on 16 vCPUs (AMD EPYC, Intel Xeon).", "optB88-vdW single point on a slab in our DFT code, with a search for lower electronic states, 2 runs (99 to 102 atoms): 48 to 51 s each on 16 vCPUs (AMD EPYC, Intel Xeon).", "RPBE single point on a slab in our DFT code, with a search for lower electronic states, 2 runs (99 to 102 atoms): 27 to 32 s each on 16 vCPUs (AMD EPYC).", "rev-vdW-DF2 force constants of an adsorbate by finite differences in our DFT code (102 atoms): 462 s on 16 vCPUs (Intel Xeon)."]}